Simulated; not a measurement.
{"formula": "KCo4(PO4)3", "space_group": "Pnnm", "property": "effective masses", "method": {"name": "r²SCAN+U without spin–orbit coupling or phonons, as the bare bands' conductivity masses, averaged over each edge's carriers at 300 K", "program": "The DFT code and BoltzTraP2 26.3.1"}, "notes": ["A carrier's mass is the harmonic mean over directions.", "The distance to the next band is the least at one k-point, among the states within 0.1 eV of the edge.", "A density-of-states mass is that of one band with both spins which would hold as many carriers.", "The moments are held in their order, which a real crystal may have lost at 300 K. Another order, even of nearly the same energy, can halve or double a heavy mass.", "Values are capped at 50 mₑ. A heavier mass is only rough, and the interpolation's noise can make it far too light.", "These masses can depend strongly on the U, and with the same U two codes differed by a quarter in one of our tests. Real carriers in such a crystal may hop as small polarons, which are left out.", "Coordinates of k are in the reciprocal axes of the conventional cell.", "The remaining notes are on the crystal's structure and ground state.", "In our tests on oxides, the gap in r²SCAN with a U missed measured ones by 0.5 eV on average, and was about as often too wide as too narrow.", "r²SCAN+U can choose the wrong magnetic order, or give one to a crystal that really has none."], "caution": "Some of these results are doubtful; see the notes after them.", "structure": {"cell": {"a": 9.638, "b": 16.551, "c": 6.16}, "sites": [["K", "4g", 0.2001, 0.0362, 0], ["Co", "4g", 0.0395, 0.5902, 0], ["Co", "4g", 0.481, 0.6407, 0], ["Co", "8h", 0.2509, 0.7974, 0.249], ["P", "4g", 0.0429, 0.2199, 0], ["P", "4g", 0.2924, 0.4626, 0], ["P", "4g", 0.456, 0.1665, 0], ["O", "4g", 0.106, 0.3079, 0], ["O", "4g", 0.1164, 0.7748, 0], ["O", "4g", 0.1339, 0.4776, 0], ["O", "4g", 0.3604, 0.5448, 0], ["O", "4g", 0.3838, 0.8238, 0], ["O", "4g", 0.3881, 0.2542, 0], ["O", "8h", 0.0924, 0.6223, 0.2978], ["O", "8h", 0.1004, 0.1813, 0.2071], ["O", "8h", 0.163, 0.9114, 0.3003]], "relaxed_in": "r²SCAN+U (U = 2.3 eV on Co)", "starting_structure": "a calculated one from the Materials Project"}, "values": {"electron_mass_mₑ": "over 50", "electron_masses_by_direction_mₑ": {"along c": "over 50", "along a": "over 50", "along b": "over 50"}, "electron_density_of_states_mass_mₑ": 21, "effective_density_of_conduction_states_at_300_K_per_cm3": 2.4e+21, "conduction_bottom_at": "zone-boundary point k = (0.5, 0, 0.5)", "distance_to_the_next_conduction_band_of_its_spin_eV": 0.0, "distance_to_the_conduction_bottom_of_the_other_spin_eV": 0.5, "hole_mass_mₑ": 15, "hole_masses_by_direction_mₑ": {"along c": 6.2, "along a": 42, "along b": "over 50"}, "hole_density_of_states_mass_mₑ": 5.4, "effective_density_of_valence_states_at_300_K_per_cm3": 3.2e+20, "valence_top_at": "Γ", "distance_to_the_next_valence_band_of_its_spin_eV": 0.0, "distance_to_the_valence_top_of_the_other_spin_eV": 0.28}, "ground_state": {"method": "r²SCAN+U", "program": "dft", "energy_above_hull_meV_per_atom": 2, "magnetic_order": "ferrimagnetic", "kind_of_order_is_decided_in_this_method": false}, "notes_on_the_results": {"notes": ["Electrons, whose edge lies at the zone-boundary point k = (0.5, 0, 0.5): 57 mₑ along c, 540 along a and 1100 along b, with a harmonic mean of 150. Their density-of-states mass, that of one band with both spins which would hold as many carriers as all their valleys do, is 20.7 mₑ. Two bands of one spin meet at the edge, to within 5 meV. The other spin's edge lies about 0.50 eV higher.", "Holes, whose edge lies at Γ: 6.22 mₑ along c, 42.1 along a and 86 along b, with a harmonic mean of 15.3. Their density-of-states mass, that of one band with both spins which would hold as many carriers as all their valleys do, is 5.42 mₑ. At the edge's own wavevector, the next band of its spin lies 0.02 eV lower. Among the states within 0.1 eV of the edge, that vertical distance falls to zero. The other spin's edge lies about 0.28 eV lower.", "The remaining notes are on the crystal's structure and ground state.", "The magnetic order is undecided, since the lowest states are too close to rank with confidence."], "on_the_method": {"known_error": "We have no test on magnets or on bands as narrow as its electrons' and holes', whose masses depend strongly on the functional and the U, and whose real carriers often hop as small polarons."}}, "run_times": {"this_property": ["r²SCAN+U single point with band energies, 8 runs (80 atoms, 40 k-points, spin-polarised): from 2.3 min (bands at 18 k-points) to 14 min (bands at 104 k-points) on 16 vCPUs (Intel Xeon), summing to 64 min.", "BoltzTraP2, band interpolation and Boltzmann transport (80 atoms, 30 bands, 53 irreducible k-points): 5 s on 4 vCPUs (AMD EPYC).", "Together these used 17 vCPU-hours."]}}